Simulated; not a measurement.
{"property": "hyperfine couplings of a paramagnetic defect, as ESR and ENDOR would see them", "host": "hafnon, HfSiO₄", "formula": "HfSiO4", "defect": "Mn on a site of Hf", "symbol": "Mn_Hf", "charge": 0, "spin_S": "3/2", "method": "Every coupling is calculated by DFT, and not measured, in the plane-wave PAW program VASP 6.6.1 (a patched build), with the tensors as in Szász, Hornos, Marsman and Gali (Phys. Rev. B 88, 075202). Each is under its method's name: the screened hybrid HSE06; DD-PBE0, an unscreened hybrid with a share of 1/ε∞ = 0.269 of exact exchange (with ε∞ from r²SCAN in our DFT code); the meta-GGA r²SCAN; or the GGA PBEsol. With less exact exchange a trapped carrier tends to spread further. The cell has 180 sites, on r²SCAN's lattice from our DFT code, with the Γ point alone, a cutoff of 400 eV and the PAW files Hf_sv, Mn_pv, O and Si_GW. The starting structure and the spin came from an earlier search over sites, shapes and spins, in r²SCAN and HSE06 in our DFT code. HSE06 relaxed it at that spin, aiming at forces under 0.05 eV/Å. Each method was then made self-consistent at that one structure and spin, from HSE06's orbitals. The contact term includes VASP's perturbative term for the core's polarisation at Mn and O, which VASP finds with a GGA's potential in every method. It leaves out the frozen core's polarisation at Hf and Si. No quadrupole coupling is given for Hf, as the field gradient there depends too much on the PAW file or on spin–orbit coupling. No zero-field splitting is given, since this method can't give one for spins on heavier atoms or on separate anions. The calculation is scalar-relativistic, with no spin–orbit coupling, and so has no g shift and no orbital term. It has no vibrations either. Nuclear spins, moments and abundances are from EasySpin's table, after Stone (IAEA INDC(NDS)-0658 and 0650).", "lab_check": "For transition-metal guests' own nuclei, the method missed its check against 28 measured couplings: HSE06's median error in a coupling's size was 39%, with 8 within 30%. DD-PBE0's was 39%, r²SCAN's 51% and PBEsol's 48%. Even the 16 d³ and d⁵ ions of V to Fe, which have little orbital moment, were all too small in size in HSE06, by 30 to 57%. The 5 d⁷ and d⁸ ions of Co, Ni and Cu, whose orbital term is left out, were all too large, by 15 to 216%. For nuclei other than transition-metal guests' own, the method passed its check against 73 measured couplings of 45 centres: HSE06's median error in a coupling's size was 7%, with 65 within 30%. DD-PBE0's was 7%, r²SCAN's 10% and PBEsol's 19%. HSE06's median error in 16 measured quadrupole couplings' sizes was 8%, and 58 of 71 centres had the point group of their source's model. Signs weren't checked, and many of the measured values were read from abstracts or from others' tables. Another 8 measured centres have no finished calculation.", "known_error": "In tests in HSE06 on a few centres, the largest coupling of the atom with the most spin changed by up to 7% in a cell twice as large (5 centres, in SiC, AlN, Si₃N₄ and HfO₂), by up to 3% with a higher cutoff and finer grids (9 centres), and by under 1% when relaxed further (10). In the first two of those tests, weaker couplings changed by up to 11% and 6%. All of those were at the Γ point. For five more centres in smaller cells of InGaZnO₄, In₂O₃ and ZnO, three of them at a mean-value point, the higher cutoff and finer grids changed none by over 4%. In narrower gaps the spin reaches further, and the errors are larger: for Se⁺ in Si, in PBEsol, 512 sites on a mesh changed the nearest Si's coupling by about 20%, and a weaker one by over a factor of two. Each PAW file was tested on a few small radicals or free ions, against all-electron X2C in PySCF in the same functional, with the coupling's operator by our own code. Each isotope below has VASP's error in a for the worst test with s-like spin, and for the worst with pure p or d spin, whose a comes from polarisation alone, where there was such a test. Those errors are percentages of the all-electron HSE06 value, and a positive one lies on the side away from zero. With p or d spin, much of r²SCAN's and PBEsol's difference from HSE06 in a is this error in the core's treatment, so b and the atoms' spins compare the functionals more fairly. The field gradients weren't tested in that way. Quadrupole couplings of B, Zn, Ga, Ge and In may be somewhat off. Searching 47 defects again, with three times the random moves, found a state that was over 0.1 eV lower at 5 of their 154 stable charges (3%), all in oxides.", "definitions": "Couplings are for H = S·A·I, with the state's whole spin S, and include the sign of the isotope's magnetic moment. The isotropic part a is the contact term. The axial part b is half of the dipolar principal value of largest size, so an axial tensor has a + 2b along its axis and a − b across it. At g = 2, 28.0 MHz splits a line by 1 mT. Vzz is the electric field gradient's principal value of largest size, and η is |Vxx − Vyy|/|Vzz|. In the methods other than HSE06, b and Vzz are from the principal values whose axes lie nearest to HSE06's. An atom's spin is the net spin, in electrons, of all the space that is nearer to it than to any other atom, so a vacancy's is shared among its neighbours. The parts by angular momentum are those within its PAW sphere, which misses much of a diffuse orbital and can take in some of a neighbour's. Places are in Å from the defect's middle. They and the axes are in the Cartesian frame of the primitive cell below. A small v is a vacancy.", "notes": ["Spin lies in the d shell of Mn. Except in high-spin d⁵ and octahedral d³, the missing orbital term can change its couplings by up to a factor of three, or even their sign."], "structure_in_HSE06": {"in_words": "One Mn lies 0.42 Å from an 8-fold site of Hf, with 6 O at 1.91 to 2.11 Å.", "atoms_as_element_x_y_z_spin": ["Mn 0.00 0.00 0.00 3.14", "O 1.17 0.00 -1.51 -0.07", "O -1.17 0.00 -1.51 -0.07", "O 0.00 -1.92 -0.03 0.00", "O 0.00 1.92 -0.03 0.00", "O 1.96 0.00 0.77 0.00", "O -1.96 0.00 0.77 0.00", "Si 0.00 0.00 -2.66 0.00", "O 0.00 1.30 2.49 0.01", "O 0.00 -1.30 2.49 0.01"]}, "spin_on_all_atoms_by_element": {"HSE06": {"Hf": 0.01, "Mn": 3.14, "O": -0.16, "Si": 0.01}, "DD-PBE0": {"Hf": 0.01, "Mn": 3.16, "O": -0.18, "Si": 0.01}, "r²SCAN": {"Hf": 0.01, "Mn": 2.97, "O": 0.01, "Si": 0.02}, "PBEsol": {"Hf": 0.01, "Mn": 2.83, "O": 0.14, "Si": 0.02}}, "isotopes": {"⁵⁵Mn": {"I": "5/2", "γ/2π_MHz/T": 10.529, "Q_barn": 0.33, "natural_abundance_percent": 100.0, "tests_on_radicals": {"with pure d spin": {"all_electron_a_in_HSE06_MHz": -291, "VASP's_error_percent": {"HSE06": -9, "r²SCAN": 13, "PBEsol": 0}}}}, "¹⁷O": {"I": "5/2", "γ/2π_MHz/T": -5.774, "Q_barn": -0.0256, "natural_abundance_percent": 0.038, "tests_on_radicals": {"with s-like spin": {"all_electron_a_in_HSE06_MHz": -275, "VASP's_error_percent": {"HSE06": 3, "r²SCAN": 15, "PBEsol": 6}}, "with pure p spin": {"all_electron_a_in_HSE06_MHz": -58.8, "VASP's_error_percent": {"HSE06": 5, "r²SCAN": 69, "PBEsol": 19}}, "VASP's_error_in_b_in_HSE06_percent": 2}}, "²⁹Si": {"I": "1/2", "γ/2π_MHz/T": -8.465, "natural_abundance_percent": 4.6832, "tests_on_radicals": {"with s-like spin": {"all_electron_a_in_HSE06_MHz": -416, "VASP's_error_percent": {"HSE06": 1, "r²SCAN": -5, "PBEsol": 2}}, "with pure p spin": {"all_electron_a_in_HSE06_MHz": -145, "VASP's_error_percent": {"HSE06": 3, "r²SCAN": -15, "PBEsol": 8}}, "VASP's_error_in_b_in_HSE06_percent": -1}}, "¹⁷⁷Hf": {"I": "7/2", "γ/2π_MHz/T": 1.728, "Q_barn": 3.37, "natural_abundance_percent": 18.6, "tests_on_radicals": {"with pure d spin": "none", "with s-like spin": {"all_electron_a_in_HSE06_MHz": 511, "VASP's_error_percent": {"HSE06": 10, "r²SCAN": 10, "PBEsol": 12}}, "VASP's_error_in_b_in_HSE06_percent": -7}}}, "about_the_shells": "No symmetry was imposed on the runs. The approximate point group has those of the crystal's operations that keep the nearby atoms within 0.07 Å (0.2 Å in a flexible network, if its bonds match), and the main spins and their couplings within 15%, in HSE06 or on a mesh if one was run. Spins and tensors are averaged over it, since the supercell and its k-point often have less symmetry than the defect. Where they split like nuclei by more than that, the group found is too low. A shell is the nuclei of one element that lie about as far from the defect's middle and whose principal values match within about 5% of the largest, by symmetry or by chance. Its values are their mean, and its place, neighbours and axis are those of one of them. Only the defect's own atoms, those with the most spin and the most strongly coupled are given, and none that lies nearly as close to the defect's image in the next cell. The values are for one frozen structure, whose spin can be gathered on fewer atoms than ESR finds. A real centre that hops or tunnels between like distortions shows their average, and one on another of the host's sites may differ.", "approximate_point_group": "C2v", "shells": [{"nucleus": "⁵⁵Mn", "count": 1, "role": "the defect's own and the one with the most spin in HSE06", "place_Å": "0.00 0.00 0.00", "neighbours": "6 O at 1.91 to 2.11 Å", "spin_on_each_atom": {"HSE06": 3.144, "DD-PBE0": 3.157, "r²SCAN": 2.972, "PBEsol": 2.826}, "spin_in_its_sphere_in_HSE06": {"s": 0.018, "p": 0.029, "d": 3.09}, "isotropic_a_MHz": {"HSE06": -141, "DD-PBE0": -143, "r²SCAN": -125, "PBEsol": -132}, "core's_part_of_a_in_HSE06_MHz": -273, "axial_b_MHz": {"HSE06": 5.79, "DD-PBE0": 5.8, "r²SCAN": 5.23, "PBEsol": 6.23}, "principal_values_in_HSE06_MHz": [-149, -144, -130], "axis_of_b_in_HSE06": "0.00 0.00 1.00", "quadrupole_coupling_eQVzz/h_MHz": {"HSE06": -32.5, "DD-PBE0": -32.3, "r²SCAN": -35.3, "PBEsol": -35.5}, "η_in_HSE06": 0.66}, {"nucleus": "¹⁷O", "count": 2, "place_Å": "-1.17 0.00 -1.51", "from_the_nearest_atom_with_the_most_spin_Å": 1.91, "neighbours": "1 Si at 1.64 Å, 1 Mn at 1.91 Å and 1 Hf at 2.19 Å", "spin_on_each_atom": {"HSE06": -0.075, "DD-PBE0": -0.079, "r²SCAN": -0.032, "PBEsol": -0.01}, "spin_in_its_sphere_in_HSE06": {"s": -0.002, "p": -0.076}, "isotropic_a_MHz": {"HSE06": 2.23, "DD-PBE0": 2.47, "r²SCAN": 0.67, "PBEsol": -0.02}, "core's_part_of_a_in_HSE06_MHz": -3.98, "axial_b_MHz": {"HSE06": 5.83, "DD-PBE0": 6.02, "r²SCAN": 3.79, "PBEsol": 3.17}, "principal_values_in_HSE06_MHz": [13.9, -5.39, -1.81], "axis_of_b_in_HSE06": "0.54 0.00 0.84", "quadrupole_coupling_eQVzz/h_MHz": {"HSE06": 5.82, "DD-PBE0": 5.85, "r²SCAN": 5.3, "PBEsol": 5.04}, "η_in_HSE06": 0.89}, {"nucleus": "¹⁷O", "count": 2, "place_Å": "0.00 -1.92 -0.03", "from_the_nearest_atom_with_the_most_spin_Å": 1.92, "neighbours": "1 Si at 1.65 Å, 1 Mn at 1.92 Å and 1 Hf at 2.37 Å", "spin_on_each_atom": {"HSE06": -0.004, "DD-PBE0": -0.006, "r²SCAN": 0.018, "PBEsol": 0.037}, "spin_in_its_sphere_in_HSE06": {"s": -0.002, "p": -0.016}, "isotropic_a_MHz": {"HSE06": 2.79, "DD-PBE0": 3.0, "r²SCAN": 0.19, "PBEsol": 1.66}, "core's_part_of_a_in_HSE06_MHz": -0.62, "axial_b_MHz": {"HSE06": 3.19, "DD-PBE0": 3.19, "r²SCAN": 2.62, "PBEsol": 2.57}, "principal_values_in_HSE06_MHz": [9.16, -1.94, 1.14], "axis_of_b_in_HSE06": "0.00 0.98 -0.19", "quadrupole_coupling_eQVzz/h_MHz": {"HSE06": -5.44, "DD-PBE0": -5.45, "r²SCAN": -5.08, "PBEsol": -4.75}, "η_in_HSE06": 0.83}, {"nucleus": "²⁹Si", "count": 1, "place_Å": "0.00 0.00 -2.66", "from_the_nearest_atom_with_the_most_spin_Å": 2.66, "neighbours": "4 O at 1.60 to 1.64 Å", "spin_on_each_atom": {"HSE06": 0.004, "DD-PBE0": 0.004, "r²SCAN": 0.004, "PBEsol": 0.004}, "spin_in_its_sphere_in_HSE06": {"s": 0.002, "p": 0.002, "d": 0.001}, "isotropic_a_MHz": {"HSE06": -5.62, "DD-PBE0": -5.73, "r²SCAN": -4.7, "PBEsol": -4.21}, "axial_b_MHz": {"HSE06": -1.05, "DD-PBE0": -1.05, "r²SCAN": -1.0, "PBEsol": -0.97}, "principal_values_in_HSE06_MHz": [-7.72, -4.85, -4.29], "axis_of_b_in_HSE06": "0.00 0.00 1.00"}, {"nucleus": "¹⁷O", "count": 2, "place_Å": "1.96 0.00 0.77", "from_the_nearest_atom_with_the_most_spin_Å": 2.1, "neighbours": "1 Si at 1.64 Å, 1 Mn at 2.10 Å and 1 Hf at 2.27 Å", "spin_on_each_atom": {"HSE06": -0.001, "DD-PBE0": -0.001, "r²SCAN": 0.01, "PBEsol": 0.021}, "spin_in_its_sphere_in_HSE06": {"s": 0.001, "p": -0.009}, "isotropic_a_MHz": {"HSE06": -4.66, "DD-PBE0": -4.5, "r²SCAN": -6.98, "PBEsol": -6.73}, "core's_part_of_a_in_HSE06_MHz": -0.46, "axial_b_MHz": {"HSE06": 1.83, "DD-PBE0": 1.79, "r²SCAN": 1.86, "PBEsol": 1.89}, "principal_values_in_HSE06_MHz": [-6.68, -6.29, -1.0], "axis_of_b_in_HSE06": "0.92 0.00 -0.40", "quadrupole_coupling_eQVzz/h_MHz": {"HSE06": -4.78, "DD-PBE0": -4.79, "r²SCAN": -4.61, "PBEsol": -4.5}, "η_in_HSE06": 0.88}, {"nucleus": "²⁹Si", "count": 2, "place_Å": "3.15 0.00 1.89", "from_the_nearest_atom_with_the_most_spin_Å": 3.68, "neighbours": "4 O at 1.63 to 1.64 Å", "spin_on_each_atom": {"HSE06": 0.003, "DD-PBE0": 0.003, "r²SCAN": 0.004, "PBEsol": 0.004}, "spin_in_its_sphere_in_HSE06": {"s": 0.001, "p": 0.001}, "isotropic_a_MHz": {"HSE06": -3.55, "DD-PBE0": -3.5, "r²SCAN": -3.92, "PBEsol": -4.13}, "axial_b_MHz": {"HSE06": -0.44, "DD-PBE0": -0.43, "r²SCAN": -0.5, "PBEsol": -0.54}, "principal_values_in_HSE06_MHz": [-4.42, -3.12, -3.09], "axis_of_b_in_HSE06": "0.86 0.00 0.51"}, {"nucleus": "¹⁷O", "count": 2, "place_Å": "0.00 1.30 2.49", "from_the_nearest_atom_with_the_most_spin_Å": 2.81, "neighbours": "1 Si at 1.60 Å and 1 Hf at 2.00 Å", "spin_on_each_atom": {"HSE06": 0.013, "DD-PBE0": 0.012, "r²SCAN": 0.016, "PBEsol": 0.022}, "spin_in_its_sphere_in_HSE06": {"s": 0.001, "p": 0.01}, "isotropic_a_MHz": {"HSE06": -1.58, "DD-PBE0": -1.59, "r²SCAN": -1.92, "PBEsol": -1.59}, "core's_part_of_a_in_HSE06_MHz": 0.55, "axial_b_MHz": {"HSE06": -1.18, "DD-PBE0": -1.16, "r²SCAN": -1.36, "PBEsol": -1.53}, "principal_values_in_HSE06_MHz": [-3.94, -0.42, -0.38], "axis_of_b_in_HSE06": "0.00 0.46 0.89", "quadrupole_coupling_eQVzz/h_MHz": {"HSE06": -3.53, "DD-PBE0": -3.54, "r²SCAN": -3.28, "PBEsol": -3.12}, "η_in_HSE06": 0.12}, {"nucleus": "¹⁷⁷Hf", "count": 2, "place_Å": "3.31 0.00 -1.05", "from_the_nearest_atom_with_the_most_spin_Å": 3.47, "neighbours": "8 O at 2.09 to 2.27 Å", "spin_on_each_atom": {"HSE06": 0.001, "DD-PBE0": 0.001, "r²SCAN": 0.001, "PBEsol": 0.001}, "isotropic_a_MHz": {"HSE06": 2.42, "DD-PBE0": 2.41, "r²SCAN": 2.15, "PBEsol": 2.25}, "axial_b_MHz": {"HSE06": 0.21, "DD-PBE0": 0.21, "r²SCAN": 0.21, "PBEsol": 0.23}, "principal_values_in_HSE06_MHz": [2.85, 2.29, 2.12], "axis_of_b_in_HSE06": "0.96 0.00 -0.29"}], "agreement_between_methods": {"about": "Each is against HSE06. The overlap is 1 − Σ|s − s′|/Σ(|s| + |s′|) over all atoms, and is 1 where their spins are the same. The counts and the mean are over the shells above that have a principal value of 5 MHz or more in HSE06, and the mean is of the changes' sizes, in the principal value whose axis lies nearest to that of HSE06's largest. DD-PBE0 has nearly HSE06's share of exact exchange in this host, so their agreement is little test.", "DD-PBE0": {"overlap_of_the_atoms'_spins": 1.0, "shells_with_the_same_sign_of_a": "5 of 5", "same_strongest_shell": true, "mean_change_in_the_largest_principal_value_percent": 2}, "r²SCAN": {"overlap_of_the_atoms'_spins": 0.95, "shells_with_the_same_sign_of_a": "5 of 5", "same_strongest_shell": true, "mean_change_in_the_largest_principal_value_percent": 29}, "PBEsol": {"overlap_of_the_atoms'_spins": 0.9, "shells_with_the_same_sign_of_a": "4 of 5", "same_strongest_shell": true, "mean_change_in_the_largest_principal_value_percent": 28}}, "host_crystal": {"space_group": "I4_1/amd", "primitive_cell_Å": ["3.2906 3.2906 2.9854", "-3.2906 -3.2906 2.9854", "3.2906 -3.2906 -2.9854"], "supercell_matrix": [[3, 1, 1], [-1, 0, 2], [-2, -3, -2]], "nearest_image_Å": 13.7}, "run_times": ["a rough start in PBEsol or PBEsol+U, an HSE06 relaxation, and the couplings in HSE06 and then in the three other methods, in VASP (180 atoms): 17,105 s on 16 vCPUs (Intel Xeon)."]}